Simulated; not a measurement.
{"formula": "Zr3Ta3FeGa2", "space_group": "P-62m", "property": "orbital make-up of the electronic states", "method": {"name": "r²SCAN, with Löwdin's projections of the states", "program": "our DFT code", "known_error": "In our tests on 61 crystals, our DFT code and VASP agreed within 0.05 eV on a centre and 1 point on a share nine times in ten, but another choice of orbitals often changes a share by 10 to 60% of itself, and typically moves a centre by 0.1 eV, or by 0.3 for an early metal's d and 0.7 for a metal's p."}, "notes": ["Our DFT code projects the states on free atoms' orbitals, made orthogonal by Löwdin's method, and our own script averages over energy, so counts and shares are approximate.", "A shell's centre is the mean energy of the middle 80% of its filled states, over all its element's atoms, and its marks are the means around their 10% and 90% points. Its count includes its share of the bonds, so a formally empty shell has one too.", "Energies are from the Fermi level, and states are counted down to −12 eV, or −17 for Zr 4d, Ta 5d, Ga 4s and Ga 4p. A shell may have gaps between its marks, so its centre is a mean and needn't be a level. Weight in a distant band can pull a mark far out, and the centre too.", "Densities of states are of both spins, and are converged to about 5%, except beside narrow peaks and in dips. Those at the Fermi level are averaged over about 0.1 eV, so beside a steep edge they take in its tail.", "The rest of the states lies in shells that aren't named, such as most elements' outer s, or in no orbital, as between the atoms. Most metals' empty p shells aren't projected on, so their neighbours' counts and shares take in part of that weight.", "These states are calculated without spin–orbit coupling, which would split Ta 5d.", "The remaining notes are on the crystal's structure and ground state.", "r²SCAN puts the magnetic metals Cr, Fe and Co too low in energy beside many of their compounds, so one that has been made can seem unstable, most of all where that element is among its competing phases."], "values": {"filled_shells": {"Zr 4d": {"electrons_per_atom": 3.1, "centre_eV": -1.65, "lower_mark_eV": -4.7, "upper_mark_eV": -0.3}, "Ta 5d": {"electrons_per_atom": 3.9, "centre_eV": -1.88, "lower_mark_eV": -3.9, "upper_mark_eV": -0.4}, "Fe 3d": {"electrons_per_atom": 6.9, "centre_eV": -2.24, "lower_mark_eV": -3.4, "upper_mark_eV": -0.8}, "Ga 4s": {"electrons_per_atom": 1.1, "centre_eV": -6.52, "lower_mark_eV": -7.9, "upper_mark_eV": -3.1}, "Ga 4p": {"electrons_per_atom": 2.5, "centre_eV": -2.18, "lower_mark_eV": -4.8, "upper_mark_eV": -0.6}}, "states_at_the_fermi_level_per_eV_per_atom": 0.7, "mean_states_per_eV_per_atom_in_ranges_from_the_fermi_level": {"−1.5 to 0 eV": 1.12, "−0.3 to 0 eV": 0.97, "0 to 0.3 eV": 0.68, "0 to 1.5 eV": 0.65}, "shares_at_the_fermi_level_percent": {"Ta 5d": 38, "Zr 4d": 36, "Fe 3d": 10, "Ga 4p": 7, "the rest": 9}, "states_at_the_fermi_level_per_eV_per_atom_of_its_element": {"Zr 4d": 0.74, "Ta 5d": 0.79, "Fe 3d": 0.63, "Ga 4s": 0.009, "Ga 4p": 0.22}}, "structure": {"cell": {"a": 7.544, "c": 3.311}, "sites": [["Zr", "3f", 0.405, 0, 0], ["Ta", "3g", 0.7563, 0, 0.5], ["Fe", "1a", 0, 0, 0], ["Ga", "2d", "1/3", "2/3", 0.5]], "relaxed_in": "r²SCAN", "starting_structure": "a calculated one from the Open Quantum Materials Database"}, "ground_state": {"method": "r²SCAN", "program": "our DFT code", "energy_above_hull_meV_per_atom": 70, "magnetic_order": "none"}, "notes_on_the_results": {"notes": ["Within 1.5 eV of the Fermi level the density of states, per eV and atom and averaged over about 0.1 eV, is highest (1.32) at −0.40 eV. It stays above half of that from −2.58 to +0.42 eV, which reaches beyond those 1.5 eV. Within 1.5 eV of the Fermi level it is lowest (0.56) at +0.70 eV."]}, "run_times": {"this_property": ["Our DFT code, r²SCAN single point with density of states (9 atoms, 396 k-points, 2,000-point k-mesh for the density of states): 21 s on 16 vCPUs (AMD EPYC)."]}}